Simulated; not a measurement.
{"formula": "Fe5Ga2Si", "space_group": "I4/mmm", "property": "magnetic moments under pressure", "method": {"name": "r²SCAN, from cells of slightly less and more volume with the shape and atoms relaxed, at 0 K", "program": "dft", "known_error": "In our tests of r²SCAN on three strongly magnetic metals, the net moment's fall with pressure was within 12% of the measured one in two of them, but three times too small in YFe₂, and in 29 crystals whose d ln m/d ln V was 1 or more, another meta-GGA found no magnetic order in half, and typically differed by a factor of two in the rest."}, "notes": ["The remaining notes are on the crystal's structure and ground state.", "r²SCAN puts the magnetic metals Cr, Fe and Co too low in energy beside many of their compounds, so one that has been made can seem unstable, most of all where that element is among its competing phases.", "r²SCAN can give a metal moments that are too large, or that the real one lacks, and can choose the wrong order."], "caution": "The crystal's structure or ground state is in some doubt; see the notes after the results.", "structure": {"cell": {"a": 3.634, "c": 14.821}, "sites": [["Fe", "2a", 0, 0, 0], ["Fe", "8g", 0, 0.5, 0.1213], ["Ga", "4e", 0, 0, 0.2464], ["Si", "2b", 0, 0, 0.5]], "relaxed_in": "r²SCAN", "starting_structure": "a calculated one from the Alexandria database"}, "values": {"log_moment_slope_with_log_volume": 0.78, "hydrostatic_bulk_modulus_GPa": 154}, "ground_state": {"method": "r²SCAN", "program": "dft", "energy_above_hull_meV_per_atom": 46, "magnetic_order": "antiferromagnetic"}, "notes_on_the_results": {"notes": ["With 2% less and more volume (steps of 0.02 in ln V), and the shape and atoms relaxed, in the same magnetic order, the pressure changes by +3.22 and −2.93 GPa, which is a bulk modulus of 154 GPa. Each 1% of volume changes a by 0.30% and c by 0.40%.", "The integral of the spin density's size, which is 1.76 μB per atom, changes by −1.59% when squeezed and by +1.55% when stretched, so d ln m/d ln V is 0.78.", "The remaining notes are on the crystal's structure and ground state.", "The crystal's relaxation moved far from the starting structure."]}, "run_times": {"this_property": ["r²SCAN relaxation in a fixed cell, 7 runs (16 atoms, 484 k-points, spin-polarised): from 15 s (1 step) to 24 s (3 steps) on 16 vCPUs (AMD EPYC), summing to 2.2 min."]}}